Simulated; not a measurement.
{"formula": "HoH3", "space_group": "P-3c1", "property": "Bader charges", "method": {"name": "r²SCAN, with Bader's analysis of the density", "program": "our DFT code", "known_error": "In our tests on ten compounds of lanthanides with 4f in the core, our DFT code's charge on the lanthanide was 0.03 to 0.08 e higher than VASP's, and no other element's differed by more."}, "notes": ["A Bader charge is not an oxidation state: in a salt it's usually smaller, and in an alloy it also counts how the atoms share the space.", "Our own script averages the atoms' charges, and gives any maximum of the density on a bond between two like atoms of a non-metal or metalloid to those atoms.", "Electrons between the atoms, as in an electride, count as an atom's unless the density has a maximum there.", "The remaining notes are on the crystal's structure and ground state.", "Ho is calculated as trivalent, with its 4f electrons held in the core, so their moment and levels are left out. Its PAW file is pslibrary's, regenerated with an added f projector that was set by agreement with VASP."], "caution": "The crystal's structure or ground state is in some doubt; see the notes after the results.", "values": {"mean_charges_e": {"Ho": 1.89, "H": -0.63}, "mean_basin_volumes_Å3": {"Ho": 14.3, "H": 7.6}}, "structure": {"cell": {"a": 6.264, "c": 6.54}, "sites": [["Ho", "6f", 0.3373, 0, 0.25], ["H", "2a", 0, 0, 0.25], ["H", "4d", "1/3", "2/3", 0.1877], ["H", "12g", 0.0317, 0.3526, 0.9092]], "relaxed_in": "r²SCAN", "starting_structure": "a measured one, of the deuterated compound, from the Crystallography Open Database"}, "ground_state": {"method": "r²SCAN", "program": "our DFT code", "energy_above_hull_meV_per_atom": 0, "magnetic_order_without_4f_moments": "none"}, "notes_on_the_results": {"notes": ["The remaining notes are on the crystal's structure and ground state.", "The ground state's bands, in r²SCAN, touch or overlap only slightly, and that functional can close a real gap."]}, "run_times": {"this_property": ["Our DFT code, r²SCAN single point with Bader charges (24 atoms, 486 k-points): 7 s on 16 vCPUs (AMD EPYC)."]}}